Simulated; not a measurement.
{"formula": "LiNb3O8", "space_group": "Cmcm", "property": "lattice thermal conductivity", "of": {"temperature_K": 300}, "method": {"name": "the phonons' Boltzmann equation by relaxation times, with three-phonon and isotope scattering, and wave-like tunnelling between branches, on forces from r²SCAN", "program": "The DFT code and phono3py 4.13, with our own scripts for the force constants", "known_error": "In our tests near 300 K, some in PBEsol, crystals that were too anharmonic for this method or had imaginary modes came out at 0.3 to 4 times the measured value."}, "notes": ["The crystal is taken as perfectly ordered, and any mixing of its elements on one kind of site, as in a solid solution, would usually lower the conductivity, and greatly if their masses differ widely.", "An element's sites are numbered in the order in which the structure lists them.", "Wavevectors q are in the reciprocal axes of the conventional cell. After ≡ comes the shortest equivalent one.", "The remaining notes are on the crystal's structure and ground state.", "In a wide-gap oxide of Ti, V, Nb, Ta, Mo or W, the gap in r²SCAN is typically 0 to 15% below the measured edge of absorption, by our tests."], "caution": "Some of these results are doubtful; see the notes after them.", "structure": {"cell": {"a": 3.804, "b": 20.675, "c": 8.832}, "sites": [["Li", "4c", 0, 0.0139, 0.25], ["Nb", "4c", 0, 0.2596, 0.25], ["Nb", "8f", 0, 0.1274, 0.5562], ["O", "4c", 0, 0.788, 0.25], ["O", "4c", 0, 0.9208, 0.25], ["O", "8f", 0, 0.0645, 0.0746], ["O", "8f", 0, 0.2039, 0.0919], ["O", "8f", 0, 0.3469, 0.0909]], "relaxed_in": "r²SCAN", "starting_structure": "a guess, made by putting other elements into another crystal's structure, and relaxing or resizing it with learned potentials"}, "values": {"conductivity_W_per_m_K": null}, "ground_state": {"method": "r²SCAN", "program": "dft", "energy_above_hull_meV_per_atom": 36, "magnetic_order": "none"}, "notes_on_the_results": {"notes": ["The conductivity isn't settled, since the fitted force constants give imaginary phonons, among them one of 14i cm⁻¹ at the zone-boundary point q = (1, 0, 0) ≡ (0, 1, 0) (in the Brillouin zone of Cmcm), moving the atoms mostly along a, with 68% of its kinetic energy on Nb (46% on Nb2 and 22% on Nb1) and 32% on O, so the crystal may be unstable at 0 K in this method, though the error from the fit or the k-points can be as large in a soft mode.", "With the imaginary modes simply left out, phono3py gives 5.8 W/(m K) at 300 K, as a mean over directions, with principal values from 2.3 to 9.9. That is by relaxation times and tunnelling, and without four-phonon scattering. It may be far off, and counts as no value. In our test in DFT, five real crystals with modes of up to 110i cm⁻¹ came out at 0.3 to 1.9 times their measured conductivities.", "Its harmonic spectrum, by frozen waves, leaves it unsettled whether any mode is imaginary. The lowest came out at 10i cm⁻¹ at the zone-boundary point q = (1, 0, 0) ≡ (0, 1, 0).", "The remaining notes are on the crystal's structure and ground state.", "The crystal lies 36 meV per atom above another structure of this formula, a measured one (COD 9015591) in space group P2_1/c."]}, "run_times": {"this_property": ["Drawing of randomly displaced supercells: 2 s on 4 vCPUs (Intel Xeon).", "r²SCAN single point, 10 runs (120 atoms, 1 k-point): 20 to 25 s each on 4 vCPUs (AMD EPYC), summing to 3.8 min.", "r²SCAN single point, 52 runs: from 6 s (96 atoms, 2 k-points) to 35 s (120 atoms, 2×2×2 k-mesh) on 16 vCPUs, summing to 13 min.", "r²SCAN DFPT permittivity and Born charges with their ground state (24 atoms, 36 k-points, further k-points of its own for the field's response): 23 s on 16 vCPUs (AMD EPYC).", "phono3py, harmonic phonons, after a fit of force constants to given forces (24 atoms, 270 q-points): 1.7 min on 16 vCPUs (AMD EPYC).", "phono3py, phonon Boltzmann transport by relaxation times with three-phonon scattering, after a fit of force constants to given forces (24 atoms, 270 q-points): 3.6 min on 16 vCPUs (Intel Xeon).", "Together these used 5.4 vCPU-hours."]}}